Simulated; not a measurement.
{"formula": "Zr2TiNb", "space_group": "P4/mmm", "property": "magnetic ordering temperature, exchange couplings and magnons", "method": {"name": "r²SCAN linear response, with a classical Monte Carlo", "program": "The DFT code and UppASD 6.0.2"}, "notes": ["The spins are turned slightly, with all the electrons free to relax, and the energy is mapped on E = −Σ J e·e over pairs of unit vectors, so a positive J favours parallel spins.", "The Curie–Weiss temperature is much rougher than an ordering temperature, and can have the wrong sign where couplings compete.", "A coupling's neighbours are the number of such pairs that an atom of its first site has, on average.", "The remaining notes are on the crystal's structure and ground state.", "r²SCAN can give a metal moments that are too large, or that the real one lacks, and can choose the wrong order."], "caution": "Some of these results are doubtful; see the notes after them.", "values": {"neel_temperature_K": 613, "mean_field_temperature_K": 899, "curie_weiss_temperature_K": -317, "model_keeps_the_order": true, "magnon_bandwidth_meV": 274, "fastest_magnon_speed_km_per_s": 64, "slowest_magnon_speed_km_per_s": 35, "mean_spins_with_what_they_induce_μB": {"Ti": 2.62, "Nb": 1.81}, "chief_couplings": [{"pair": "Ti–Nb", "distance_Å": 3.38, "neighbours": 2, "spins": "opposed", "J_meV": -47.1}, {"pair": "Ti–Nb", "distance_Å": 4.88, "neighbours": 8, "spins": "parallel", "J_meV": 7.6}, {"pair": "Ti–Nb", "distance_Å": 6.01, "neighbours": 8, "spins": "opposed", "J_meV": 2.8}, {"pair": "Ti–Ti", "distance_Å": 3.51, "neighbours": 4, "spins": "opposed", "J_meV": -23.8}, {"pair": "Ti–Ti", "distance_Å": 4.97, "neighbours": 4, "spins": "parallel", "J_meV": 5.5}, {"pair": "Ti–Ti", "distance_Å": 6.76, "neighbours": 2, "spins": "parallel", "J_meV": 8.4}, {"pair": "Nb–Nb", "distance_Å": 3.51, "neighbours": 4, "spins": "opposed", "J_meV": -27.1}]}, "structure": {"cell": {"a": 3.512, "c": 6.763}, "sites": [["Zr", "2g", 0, 0, 0.2523], ["Ti", "1c", 0.5, 0.5, 0], ["Nb", "1d", 0.5, 0.5, 0.5]], "relaxed_in": "r²SCAN", "starting_structure": "a calculated one from the Alexandria database"}, "ground_state": {"method": "r²SCAN", "program": "dft", "energy_above_hull_meV_per_atom": 98, "magnetic_order": "antiferromagnetic"}, "notes_on_the_results": {"notes": ["The state that began with all its spins parallel has moments of quite other sizes, and lies 71 meV per spin above this order in r²SCAN, which is far less than in the model. So its spins don't follow the model, and none of these values can be relied on.", "In this calculation it is a metal.", "All of one atom's couplings add up to: Ti +237, Nb +227 meV. In such a sum each counts as positive where it favours this order. The model fades them out between 12 and 24 Å, and each sum is of the faded ones, though the chief couplings are given whole. In the model, parallel spins lie 159 meV per spin above this order, with the structure held.", "In the model this order is stable against every small turn, so no spiral, canting or other order lies lower.", "The magnons are from linear spin-wave theory without anisotropy. The higher magnons would be broadened by the electrons' spin flips.", "The response is on a k-mesh of 500 points, with a smearing of 0.1 eV.", "A metal's distant couplings converge slowly. In our test on 142 metals of up to 16 atoms, by the force theorem, a k-mesh 1.5 times as fine, with the couplings faded out by 36 Å, changed the mean-field temperature by a median 1%. It changed those stiffnesses and magnon speeds that we would give as values by a median 3%, and one in ten by over 14%, and it reversed the order's stability against small turns in 9 of the metals."]}, "run_times": {"this_property": ["r²SCAN single point (8 atoms, 96 k-points, spin-polarised, light settings): 6 s on 4 vCPUs (AMD EPYC).", "r²SCAN single point with exchange couplings (8 atoms, 500 k-points, spin-polarised): 6.7 min on 8 vCPUs (Intel Xeon).", "UppASD, classical Heisenberg Monte Carlo temperature scan with the model's ground state and spin waves (4 spins and 2,764 couplings per cell, supercells of some thousands of spins): 4.5 min on 4 vCPUs (Intel Xeon).", "Together these used 72 vCPU-minutes."]}}